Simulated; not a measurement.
{"material": "amorphous As₄₈Sb₁₄Se₃₈", "nominal_atomic_percent": {"As": 48.0, "Sb": 14.0, "Se": 38.0}, "how_its_cells_were_made": "A learned potential (a NEP) cooled 6 melts of about 100 atoms (starting temperature 1200 K) at 0.7 K/ps, under 0.3 GPa, and another, PET-MAD, annealed them. VASP, in r²SCAN+rVV10 without spin, then relaxed each glass's atoms and volume at 0 K. The melts were cooled under a load, which was chosen to bring six trial glasses near their measured densities. So fast a quench leaves more disorder than a real glass has, and the composition may really crystallise or unmix.", "cell": "Number 2 of 6. One cell's values scatter about the glass's.", "atoms_in_the_cell": {"As": 48, "Sb": 14, "Se": 38}, "structure": {"method": "A learned potential's quench, last relaxed in r²SCAN+rVV10 by our DFT code.", "cubic_cell_side_angstrom": 14.182, "positions_angstrom": {"As": [[0.18, 2.3, 6.4], [13.29, 9.72, 5.98], [12.0, 13.94, 9.22], [7.33, 11.68, 10.58], [8.66, 2.94, 12.27], [1.96, 5.26, 7.1], [13.62, 1.49, 2.8], [0.74, 4.36, 5.13], [13.94, 13.24, 0.31], [4.93, 7.84, 6.38], [8.36, 3.28, 3.54], [7.27, 4.51, 10.86], [4.97, 12.14, 10.68], [10.45, 2.53, 10.56], [12.4, 13.58, 2.19], [11.52, 5.01, 3.41], [13.49, 0.34, 11.16], [6.71, 2.81, 9.08], [12.39, 12.02, 5.8], [12.61, 11.02, 11.75], [6.93, 9.21, 10.8], [5.3, 5.98, 13.1], [2.13, 11.73, 12.82], [12.13, 13.22, 12.79], [4.51, 10.99, 12.81], [10.44, 9.97, 12.49], [1.67, 9.88, 1.54], [3.61, 10.49, 9.44], [4.75, 13.0, 5.41], [7.77, 6.8, 7.93], [3.01, 6.86, 13.14], [13.82, 6.67, 8.67], [13.18, 4.49, 11.67], [11.4, 11.58, 9.64], [13.35, 11.75, 3.5], [5.92, 12.03, 3.36], [1.4, 3.94, 11.92], [1.8, 4.95, 14.17], [9.16, 4.35, 5.59], [11.11, 1.39, 5.34], [0.27, 1.52, 0.48], [2.49, 5.95, 10.87], [5.53, 5.39, 1.35], [7.01, 4.82, 6.68], [4.46, 9.04, 11.27], [10.69, 2.61, 3.18], [12.27, 2.23, 12.23], [12.8, 4.42, 9.22]], "Sb": [[1.51, 10.99, 6.15], [6.12, 13.91, 14.05], [13.9, 6.65, 0.45], [4.18, 3.09, 0.7], [13.31, 9.96, 8.65], [7.49, 0.7, 3.72], [3.88, 0.47, 10.47], [8.25, 9.36, 5.42], [10.74, 8.21, 2.87], [4.25, 8.92, 1.41], [3.94, 3.47, 6.43], [8.73, 6.73, 13.47], [8.36, 10.9, 1.37], [7.81, 12.48, 8.01]], "Se": [[5.4, 6.96, 8.61], [13.24, 4.55, 1.83], [6.61, 2.04, 0.92], [0.56, 8.0, 2.53], [9.0, 5.72, 9.66], [9.86, 2.57, 7.01], [0.46, 2.92, 8.75], [0.96, 9.66, 13.43], [8.5, 7.32, 1.89], [4.46, 13.02, 1.74], [8.55, 13.42, 0.98], [4.73, 9.92, 3.8], [9.87, 0.21, 10.31], [4.73, 3.73, 12.42], [9.84, 10.66, 3.67], [4.36, 3.33, 9.02], [0.01, 12.94, 7.15], [9.32, 10.39, 7.53], [6.48, 0.79, 10.41], [12.76, 5.38, 5.5], [2.62, 7.36, 6.03], [5.75, 11.34, 6.89], [9.94, 4.3, 13.76], [1.46, 12.31, 3.95], [1.76, 1.14, 2.33], [3.38, 0.61, 12.96], [10.18, 7.64, 5.39], [11.76, 7.87, 8.99], [1.71, 11.59, 10.44], [7.35, 9.27, 13.17], [6.15, 6.23, 4.94], [5.99, 0.78, 5.96], [11.03, 7.63, 12.66], [10.85, 10.56, 0.59], [2.37, 1.39, 6.21], [3.65, 6.57, 2.31], [0.65, 7.47, 10.74], [9.61, 13.81, 4.82]]}}, "density": {"method": "The volume that VASP's r²SCAN+rVV10 gave after the learned potential's quench.", "known_error": "It was about 4% under the measured density in 32 chalcogenide glasses and films.", "g_per_cm3": 4.83}, "thermal_conductivity": {"method": "Calculated by the harmonic theory of Allen and Feldman, in r²SCAN+rVV10 without spin, by our plane-wave PAW DFT code. That relaxed the cell's atoms again at its volume, to 0.003 eV/Å, and found its force constants by perturbation theory, at 300 eV and Γ. They were interpolated to 4×4×4 wavevectors, with the long-ranged forces of the Born charges. A mode's diffusivity sums its couplings to the others by the heat flux, and we gave that sum's delta function a Gaussian's standard deviation of 0.4 meV, which is four spacings of the lower half of the modes. The modes have Bose–Einstein statistics, and the structure is frozen at every temperature. Anharmonicity, the long free paths of sound waves, any electrons' heat and a film's interfaces are left out.", "known_error": "It usually reads low, and it failed its check on changes. For about 35 chalcogenide glasses and films at room temperature, it gave a median of about 0.75 of the measured value, and 0.6 to 1.15 for eight in ten. Most bulk selenides read about 0.7, as did Ge₂Sb₂Te₅, the best-measured film, while one laboratory's films and two Te-rich glasses mostly read high. It followed the changes among bulk Ge–Ga–Se glasses, but among like tellurides it did worse than assuming none. Other temperatures are unchecked, and many such glasses soften or crystallise below 600 K.", "at_300_k_w_per_m_k": 0.148, "along_x_y_and_z_at_300_k_w_per_m_k": [0.137, 0.162, 0.144], "by_temperature_w_per_m_k": {"100 K": 0.134, "150 K": 0.142, "200 K": 0.145, "250 K": 0.147, "300 K": 0.148, "400 K": 0.149, "500 K": 0.149, "600 K": 0.149}}, "dielectric_response": {"method": "Perturbation theory in r²SCAN+rVV10 by our DFT code, on one shifted k-point, with the ions' part from the harmonic modes at Γ. One soft mode can dominate that part in a cell.", "known_error": "These weren't checked against measurements, and defect levels in a quenched cell's gap can inflate them. In 99 chalcogenide cells the electronic constant was a median 6% above that of a method in VASP, and the static one 9%.", "electronic_dielectric_constant": 10.6, "static_dielectric_constant": 14.6, "mean_born_charges_e": {"As": 0.5, "Sb": 2.52, "Se": -1.56}}, "run_times": ["r²SCAN+rVV10 relaxation, perturbation theory with a field and Allen–Feldman sums in our DFT code (100 atoms): 1,066 s on 16 vCPUs (AMD EPYC)."]}